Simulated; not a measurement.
{"formula": "Nb5Si3", "space_group": "I4/mcm", "property": "relaxed structure and ground state", "method": {"name": "PBEsol", "program": "VASP 6.6.1", "in_general": "The crystal is relaxed with density functional theory in VASP, a plane-wave PAW code, using PBEsol, a GGA functional, with spin. DFT starts from a learned potential's guess (PET-MAD or PET-OMat) where that lies near the starting structure, and from the starting structure too where the guess goes far. A few collinear magnetic orders are tried wherever a moment survives, and the relaxation keeps the starting symmetry unless such an order lowers it. All this is at 0 K, for perfectly ordered crystals, without zero-point energy, spin–orbit coupling, a Hubbard U or long-range dispersion forces. VASP gives the energies, forces and stresses, and our own optimiser moves the atoms and the cell, with the stress corrected for the finite cutoff."}, "values": {"volume_Å3_per_atom": 15.83, "density_g_per_cm3": 7.2, "formation_energy_eV_per_atom": -0.736, "band_gap_eV": 0.0, "magnetic_order": "none"}, "structure": {"cell": {"a": 6.549, "c": 11.811}, "sites": [["Nb", "4c", 0, 0, 0], ["Nb", "16l", 0.166, 0.666, 0.1493], ["Si", "4a", 0, 0, 0.25], ["Si", "8h", 0.3707, 0.8707, 0]], "relaxed_in": "PBEsol", "starting_structure": "a measured one from the Crystallography Open Database", "before_relaxation": {"space_group": "I4/mcm", "cell": {"a": 6.57, "c": 11.884}, "sites": [["Nb", "4c", 0, 0, 0], ["Nb", "16l", 0.166, 0.666, 0.15], ["Si", "4a", 0, 0, 0.25], ["Si", "8h", 0.375, 0.875, 0]]}}, "measured": ["Measured at an unlisted temperature: a = 6.570 Å and c = 11.884 Å (Monatshefte für Chemie 86, 859, 1955; COD 1528784). The relaxed volume is 1.2% smaller. In the measured cell, the relaxed fractional coordinates put every atom within 0.04 Å of its measured place. One Si atom's nearest Si in the measured crystal lies at 2.32 Å, and in the relaxed one those two lie 2.40 Å apart. Either the calculation or the measurement may be at fault, since published coordinates are often much less sure than the cell."], "notes_on_the_results": {"notes": ["Relaxed Nb₅Si₃: space group I4/mcm, 16 atoms in the primitive cell, 15.83 Å³ per atom, 7.20 g/cm³", "Neighbours: Nb1 has 6 Si (4 at 2.57 and 2 at 2.95 Å) and 8 Nb at 3.01 Å. Nb2 has 5 Si (1 at 2.59, 2 at 2.63 and 2 at 2.72 Å) and 11 Nb at 2.84 to 3.53 Å. Si1 has 10 Nb (8 at 2.72 and 2 at 2.95 Å). Si2 has 1 Si at 2.40 Å and 8 Nb (2 at 2.57, 2 at 2.59 and 4 at 2.63 Å).", "Formation energy: −0.736 eV per atom, from bcc Nb (space group Im-3m) and Si (space group Fd-3m).", "Magnetism: no moments. No lower state came from starting with parallel spins.", "Band gap (PBEsol): none, so it is a metal. The density of states at the Fermi level, averaged over about 0.1 eV, is 0.39 per eV per atom."]}, "run_times": {"this_calculation": ["VASP, PBEsol single point, 4 runs (16 atoms): from 58 s (5×5×5 k-mesh, light settings) to 4.5 min (5×5×5 k-mesh, spin-polarised, light settings) on 32 vCPUs, summing to 8.9 min.", "The learned potential PET-OMat, finite-difference Hessian to precondition DFT's relaxation, 2 runs (16 atoms): 11 to 13 s each on 4 vCPUs.", "VASP, PBEsol relaxation, 2 runs (16 atoms, 3 steps): 1.9 min (75 k-points) and 2.9 min (200 k-points) on 32 vCPUs.", "VASP, PBEsol single point with band energies (16 atoms, 200 k-points, bands at 61 k-points): 2.6 min on 32 vCPUs (AMD EPYC).", "Together these used 8.8 vCPU-hours."]}}